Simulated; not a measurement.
{"formula": "Mg4InSn5", "space_group": "P4/mmm", "property": "surface energy and work function", "of": {"face": "(1 0 0)", "terminations": ["Mg4In, with 5 Sn at 1.64 Å beneath it as cut", "5 Sn, with Mg4In at 1.64 Å beneath it as cut"]}, "method": {"name": "r²SCAN on a slab", "program": "dft", "known_error": "In our r²SCAN tests, work functions were 0.2 eV too low on average and up to 0.7 (37 faces of 16 crystals), and five elements' mean surface energies within 21% of measurement; compounds' are untested."}, "notes": ["The surface stress is rough: in our test on one face of a metal, it went from 0.8 to 1.9 N/m with the mesh and the thickness.", "The slab's two sides differ, so its energy and stress are their means, and any pair of numbers is in the order of the terminations.", "The slab is bare and stoichiometric. A learned potential (PET-OMat) chose its cut and starting positions, from which r²SCAN relaxed it, with its middle held. A reconstruction may have been missed, and no other thickness was tried.", "The values leave out spin–orbit coupling.", "The remaining notes are on the crystal's structure and ground state.", "r²SCAN puts grey tin, the reference for Sn, about 0.1 eV per atom too far below white tin, the metal (against the real difference in Mehl et al., arXiv:2010.07168). So a metal's formation energy can be about 0.1 eV too high for each Sn atom, as our fit to measured intermetallics also finds, with a wide scatter. That changes its energy above the hull only where elemental Sn is a competing phase."], "structure": {"cell": {"a": 3.289, "c": 22.469}, "sites": [["Mg", "2g", 0, 0, 0.2113], ["Mg", "2g", 0, 0, 0.4041], ["In", "1a", 0, 0, 0], ["Sn", "1d", 0.5, 0.5, 0.5], ["Sn", "2h", 0.5, 0.5, 0.1158], ["Sn", "2h", 0.5, 0.5, 0.3077]], "relaxed_in": "r²SCAN", "starting_structure": "a calculated one from the Alexandria database", "slab": {"atoms": 40, "thickness_A": 13.2, "surface_cell": {"a": 3.29, "b": 22.47, "gamma": 90.0}}}, "values": {"mean_surface_energy_J_per_m2": 0.54, "work_function_eV": [3.59, 4.22], "mean_tensile_surface_stress_averaged_over_directions_N_per_m": 0.6, "outer_atoms_move_out_from_slab_middle_A": [{"Mg": -0.13, "In": -0.15}, {"Sn": -0.19}]}, "ground_state": {"method": "r²SCAN", "program": "dft", "energy_above_hull_meV_per_atom": 119, "magnetic_order": "none"}, "notes_on_the_results": {"notes": ["The cut breaks 21.6 Mg–Sn (3.16 to 3.18 Å), 6.8 Sn–Sn (3.29 Å), 5.4 In–Sn (3.49 Å), 5.4 Mg–Mg (3.29 Å) and 1.4 In–In (3.29 Å) bonds per nm², for the two new faces together."]}, "run_times": {"this_property": ["The learned potential PET-OMat, first guess at the structure, which DFT may not use (10 atoms): 9 s on 4 vCPUs (AMD EPYC).", "The learned potential PET-OMat, screening and relaxations of candidate slabs, 3 runs (at most 112 atoms): from 28 s (1 face) to 4.2 min (15 faces) on 16 vCPUs (AMD EPYC), summing to 5.8 min.", "r²SCAN relaxation in a fixed cell, 4 runs (cell with vacuum): from 7 s (10 atoms, 121 k-points, 4 steps) to 92 s (40 atoms, 22 k-points, 16 steps) on 16 vCPUs, summing to 3.4 min.", "r²SCAN single point (10 atoms, 289 k-points, cell with vacuum): 92 s on 4 vCPUs (Intel Xeon).", "r²SCAN single point, 7 runs: from 8 s (10 atoms, 867 k-points) to 1.7 min (40 atoms, 51 k-points, cell with vacuum) on 16 vCPUs, summing to 4.6 min.", "Together these used 3.8 vCPU-hours.", "These runs were for 4 cuts of its faces together."]}}